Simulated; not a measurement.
{"formula": "CaRh6Si4", "space_group": "P-6m2", "property": "plasma frequency and Fermi velocity", "method": {"name": "r²SCAN", "program": "The DFT code and BoltzTraP2 26.3.1", "known_error": "In our tests on 28 metals, its plasma frequencies missed the measured ones by 13% in the median and were mostly too high, most of all in the magnets Fe and FeSn, at 1.7 and 2.6 times the measured."}, "notes": ["BoltzTraP2 interpolated the bands from 140 irreducible k-points. The sums over the Fermi surface are at 300 K, without spin–orbit coupling. The plasma frequency is Drude's, unscreened. All electrons are taken to have one mean free path λ, which isn't calculated. Correlations that make electrons heavier are left out."], "structure": {"cell": {"a": 6.981, "c": 3.75}, "sites": [["Ca", "1a", 0, 0, 0], ["Rh", "3j", 0.5333, 0.4667, 0], ["Rh", "3k", 0.1988, 0.8012, 0.5], ["Si", "1c", "1/3", "2/3", 0], ["Si", "3k", 0.7986, 0.2014, 0.5]], "relaxed_in": "r²SCAN", "starting_structure": "a calculated one from the Open Quantum Materials Database"}, "values": {"plasma_frequency_eV": 3.31, "rms_fermi_velocity_1e5_m_per_s": 4.37, "resistivity_times_mean_free_path_1e-16_ohm_m2": 20.9, "lowest_plasma_frequency_eV": 3.24, "highest_plasma_frequency_eV": 3.45, "resistivity_times_mean_free_path_along_best_axis_1e-16_ohm_m2": 19.8, "resistivity_times_mean_free_path_along_worst_axis_1e-16_ohm_m2": 21.5}, "ground_state": {"method": "r²SCAN", "program": "dft", "energy_above_hull_meV_per_atom": 0, "magnetic_order": "none"}, "notes_on_the_results": {"notes": ["The plasma frequency is 3.24 eV in the ab plane and 3.45 along c, with a root mean square of 3.31. On their own k-mesh, these sums have 0.32 states per eV and atom at the Fermi level.", "The resistivity times λ is 21.5 × 10⁻¹⁶ Ω m² in the ab plane and 19.8 along c, with a harmonic mean of 20.9."]}, "run_times": {"this_property": ["r²SCAN single point with band energies (11 atoms, 396 k-points, bands at 56 k-points): 22 s on 4 vCPUs (AMD EPYC).", "r²SCAN single point with band energies, 2 runs (11 atoms, 396 k-points): 13 s (bands at 140 k-points) and 18 s (bands at 320 k-points) on 16 vCPUs (AMD EPYC).", "BoltzTraP2, band interpolation and Boltzmann transport, 2 runs (11 atoms): 5 s (4 bands, 56 irreducible k-points) and 5 s (6 bands, 140 irreducible k-points) on 4 vCPUs (AMD EPYC).", "Together these used 10 vCPU-minutes."]}}